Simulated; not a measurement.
{"formula": "VRhPt", "space_group": "Cmcm", "property": "orbital make-up of the electronic states", "method": {"name": "r²SCAN, with Löwdin's projections of the states", "program": "our DFT code", "known_error": "In our tests on 61 crystals, our DFT code and VASP agreed within 0.05 eV on a centre and 1 point on a share nine times in ten, but another choice of orbitals often changes a share by 10 to 60% of itself, and typically moves a centre by 0.1 eV, or by 0.3 for an early metal's d and 0.7 for a metal's p."}, "notes": ["Our DFT code projects the states on free atoms' orbitals, made orthogonal by Löwdin's method, and our own script averages over energy, so counts and shares are approximate.", "A shell's centre is the mean energy of the middle 80% of its filled states, over all its element's atoms, and its marks are the means around their 10% and 90% points. Its count includes its share of the bonds, so a formally empty shell has one too.", "Energies are from the Fermi level, and states are counted down to −12 eV, or −17 for V 3d. A shell may have gaps between its marks, so its centre is a mean and needn't be a level. Weight in a distant band can pull a mark far out, and the centre too.", "Densities of states are of both spins, and are converged to about 5%, except beside narrow peaks and in dips. Those at the Fermi level are averaged over about 0.1 eV, so beside a steep edge they take in its tail.", "The rest of the states lies in shells that aren't named, such as most elements' outer s, or in no orbital, as between the atoms. Most metals' empty p shells aren't projected on, so their neighbours' counts and shares take in part of that weight.", "These states are calculated without spin–orbit coupling, which would split Pt 5d."], "structure": {"cell": {"a": 2.721, "b": 14.013, "c": 4.368}, "sites": [["V", "4c", 0, 0.1142, 0.25], ["Rh", "4c", 0, 0.7702, 0.25], ["Pt", "4c", 0, 0.4431, 0.25]], "relaxed_in": "r²SCAN", "starting_structure": "a calculated one from the Alexandria database"}, "values": {"filled_shells": {"V 3d": {"electrons_per_atom": 3.8, "centre_eV": -2.02, "lower_mark_eV": -5.3, "upper_mark_eV": -0.3}, "Rh 4d": {"electrons_per_atom": 8.2, "centre_eV": -3.08, "lower_mark_eV": -5.4, "upper_mark_eV": -0.8}, "Pt 5d": {"electrons_per_atom": 8.9, "centre_eV": -4.08, "lower_mark_eV": -6.1, "upper_mark_eV": -1.6}}, "states_at_the_fermi_level_per_eV_per_atom": 0.76, "mean_states_per_eV_per_atom_in_ranges_from_the_fermi_level": {"−1.5 to 0 eV": 1.08, "−0.3 to 0 eV": 0.74, "0 to 0.3 eV": 0.73, "0 to 1.5 eV": 0.97}, "shares_at_the_fermi_level_percent": {"V 3d": 47, "Rh 4d": 31, "Pt 5d": 13, "the rest": 9}, "states_at_the_fermi_level_per_eV_per_atom_of_its_element": {"V 3d": 1.07, "Rh 4d": 0.71, "Pt 5d": 0.29}}, "ground_state": {"method": "r²SCAN", "program": "our DFT code", "energy_above_hull_meV_per_atom": 14, "magnetic_order": "none"}, "notes_on_the_results": {"notes": ["Within 1.5 eV of the Fermi level the density of states, per eV and atom and averaged over about 0.1 eV, is highest (1.90) at the upper end of that range. Within 1.5 eV of the Fermi level it is lowest (0.59) at +0.55 eV."]}, "run_times": {"this_property": ["Our DFT code, r²SCAN single point with density of states (6 atoms, 1,352 k-points, 8,640-point k-mesh for the density of states): 28 s on 16 vCPUs (AMD EPYC)."]}}